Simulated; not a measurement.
{"formula": "ZrVSi", "space_group": "P4/nmm", "property": "pair of antisites", "of": {"defect": "V and Zr on each other's sites", "charge": 0}, "method": {"name": "r²SCAN supercell, relaxed in a fixed cell", "program": "dft", "known_error": "It wasn't checked against measurement; in our tests larger cells changed it by up to 0.52 eV, and may change it by more where the two atoms aren't neighbours or leave their sites."}, "notes": ["Two nearby atoms of unlike elements, from among Si, V and Zr, were exchanged in an antiferromagnetic supercell of 96 atoms that repeats every 10.4 Å, and all atoms were relaxed in the fixed cell."], "caution": "The crystal's structure or ground state is in some doubt; see the notes after the results.", "structure": {"origin_choice": 2, "cell": {"a": 3.678, "c": 7.233}, "sites": [["Zr", "2c", 0.25, 0.25, 0.3591], ["V", "2a", 0.75, 0.25, 0], ["Si", "2c", 0.25, 0.25, 0.756]], "relaxed_in": "r²SCAN", "starting_structure": "a measured one from the Crystallography Open Database"}, "values": {"energy_to_exchange_two_nearby_atoms_eV": 2.2}, "ground_state": {"method": "r²SCAN", "program": "dft", "energy_above_hull_meV_per_atom": 0, "magnetic_order": "antiferromagnetic", "kind_of_order_is_decided_in_this_method": false}, "notes_on_the_results": {"notes": ["The cheapest pair is V–Zr (3.18 Å), whose exchange takes 2.20 eV.", "The mean distance to the atoms that were nearest to each site goes from 2.57 to 2.67 Å with Zr on V's site (4 V and 4 Si) and from 2.76 to 2.71 Å with V on Zr's site (5 Si, which end at 2.65 to 2.82 Å).", "The exchanged atoms' moments: V −1.1 μB, against −0.3 on its own site. Each is counted in a sphere whose size follows the atom's shortest bond, so part of a change can come from that. It has a net moment of 0.24 μB.", "A learned potential (PET-OMat) gave DFT its first guess, and found no other low minimum by pushing the atoms around this pair, leaving aside any in which it goes back. Further pairs were relaxed only with that potential, which puts Si–V (2.55 Å), Si–Zr (2.73 Å) and Si–Zr (2.87 Å) higher, though it can misrank them.", "The remaining notes are on the crystal's structure and ground state.", "The magnetic order is undecided, since the lowest states are too close to rank with confidence. Only some starts reach its moments, and DFT often gives such a metal moments that the real one lacks, so this one's may not be real."]}, "run_times": {"this_property": ["The learned potential PET-OMat, relaxations of a supercell with an antisite pair (96 atoms, 4 defect positions): 57 s on 16 vCPUs (AMD EPYC).", "r²SCAN relaxation in a fixed cell, 3 runs (96 atoms, 18 k-points, spin-polarised): from 6.2 min (4 steps) to 14 min (5 steps) on 16 vCPUs (AMD EPYC), summing to 31 min.", "r²SCAN single point, 5 runs (spin-polarised): from 22 s (12 atoms, 768 k-points) to 15 min (96 atoms, 96 k-points) on 16 vCPUs (AMD EPYC), summing to 32 min.", "r²SCAN single point, 2 runs (12 atoms, 144 k-points, spin-polarised): 35 to 39 s each on 4 vCPUs (AMD EPYC).", "Together these used 17 vCPU-hours.", "Its runs, timed or not, include those on the perfect crystal."]}}